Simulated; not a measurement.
{"material": "amorphous Ge₂₃Te₄₄Se₃₃", "nominal_atomic_percent": {"Ge": 23.0, "Se": 33.0, "Te": 44.0}, "how_its_cells_were_made": "A learned potential (a NEP) cooled 6 melts of about 100 atoms (starting temperature 1200 K) at 0.7 K/ps, under 0.3 GPa, and another, PET-MAD, annealed them. VASP, in r²SCAN+rVV10 without spin, then relaxed each glass's atoms and volume at 0 K. The melts were cooled under a load, which was chosen to bring six trial glasses near their measured densities. So fast a quench leaves more disorder than a real glass has, and the composition may really crystallise or unmix.", "cell": "Number 6 of 6. One cell's values scatter about the glass's.", "atoms_in_the_cell": {"Ge": 23, "Se": 33, "Te": 44}, "structure": {"method": "A learned potential's quench, last relaxed in r²SCAN+rVV10 by our DFT code.", "cubic_cell_side_angstrom": 15.008, "positions_angstrom": {"Ge": [[12.18, 11.7, 12.22], [6.76, 6.57, 14.82], [10.18, 1.52, 3.68], [1.48, 4.38, 5.15], [0.69, 2.14, 2.51], [4.87, 5.14, 11.95], [11.45, 14.18, 5.27], [3.09, 6.86, 7.42], [5.24, 11.99, 8.61], [11.39, 10.79, 3.87], [9.23, 12.23, 13.13], [14.19, 1.38, 12.75], [5.56, 9.43, 6.23], [12.62, 1.36, 1.0], [13.12, 9.08, 14.65], [14.55, 9.35, 2.48], [7.19, 6.53, 2.89], [2.46, 2.54, 12.07], [8.51, 9.76, 4.22], [5.91, 0.35, 2.11], [2.39, 13.58, 2.44], [6.66, 12.8, 14.75], [6.96, 3.01, 3.34]], "Se": [[9.68, 10.38, 2.26], [12.9, 8.96, 4.17], [1.04, 2.08, 4.91], [8.47, 7.41, 4.7], [8.41, 5.44, 1.15], [4.85, 5.24, 14.33], [10.95, 8.37, 9.38], [2.62, 4.8, 11.31], [1.61, 9.78, 3.53], [9.17, 14.65, 4.77], [3.83, 10.64, 7.27], [10.03, 10.64, 5.84], [7.78, 10.74, 14.29], [11.3, 12.68, 14.22], [5.81, 1.16, 4.34], [6.03, 8.1, 1.54], [13.54, 10.98, 1.05], [13.6, 9.8, 12.42], [3.76, 0.11, 1.11], [7.14, 13.35, 2.0], [12.46, 12.87, 3.54], [9.03, 3.48, 4.37], [0.83, 2.72, 13.79], [10.21, 1.38, 1.34], [14.88, 8.42, 9.07], [10.95, 8.12, 14.39], [5.71, 4.92, 3.86], [10.09, 11.3, 11.1], [3.16, 7.75, 9.52], [7.79, 14.14, 13.09], [4.34, 7.54, 5.49], [6.29, 10.62, 4.29], [6.92, 2.24, 1.09]], "Te": [[14.13, 1.79, 10.14], [2.97, 3.2, 1.76], [0.63, 12.08, 5.38], [13.79, 6.02, 12.11], [14.89, 13.91, 13.27], [7.64, 8.9, 7.7], [3.05, 13.3, 4.96], [4.69, 1.52, 12.93], [11.76, 5.7, 13.94], [13.71, 3.67, 1.9], [13.06, 4.67, 9.84], [6.98, 4.54, 7.99], [5.44, 0.9, 8.46], [2.88, 11.15, 1.44], [14.79, 7.42, 0.73], [11.91, 2.17, 13.53], [8.9, 13.88, 8.64], [6.25, 13.72, 6.92], [1.75, 1.04, 10.03], [11.05, 6.07, 8.01], [10.39, 14.86, 10.84], [6.91, 10.46, 9.87], [6.06, 2.95, 11.0], [1.87, 11.25, 10.06], [10.04, 2.49, 10.21], [2.1, 5.54, 2.9], [12.8, 9.82, 8.48], [14.28, 5.78, 5.65], [11.23, 2.66, 7.64], [3.73, 13.23, 10.32], [12.18, 13.51, 7.67], [2.91, 4.31, 7.3], [13.75, 13.21, 10.85], [8.14, 1.67, 7.88], [0.05, 14.7, 1.71], [1.95, 9.93, 12.52], [12.58, 1.46, 4.72], [8.83, 5.57, 9.65], [7.93, 7.31, 12.67], [14.74, 14.28, 6.98], [5.6, 7.42, 10.94], [0.64, 7.96, 6.62], [4.66, 9.94, 12.97], [4.13, 12.5, 14.13]]}}, "density": {"method": "The volume that VASP's r²SCAN+rVV10 gave after the learned potential's quench.", "known_error": "It was about 4% under the measured density in 32 chalcogenide glasses and films.", "g_per_cm3": 4.86}, "thermal_conductivity": {"method": "Calculated by the harmonic theory of Allen and Feldman, in r²SCAN+rVV10 without spin, by our plane-wave PAW DFT code. That relaxed the cell's atoms again at its volume, to 0.003 eV/Å, and found its force constants by perturbation theory, at 300 eV and Γ. They were interpolated to 4×4×4 wavevectors. The long-ranged forces of the Born charges are left out in this cell, where the filled and empty levels at that k-point, which may be a defect's, lie within 0.5 eV, and the levels there are smeared by 0.05 eV. A mode's diffusivity sums its couplings to the others by the heat flux, and we gave that sum's delta function a Gaussian's standard deviation of 0.32 meV, which is four spacings of the lower half of the modes. The modes have Bose–Einstein statistics, and the structure is frozen at every temperature. Anharmonicity, the long free paths of sound waves, any electrons' heat and a film's interfaces are left out.", "known_error": "It usually reads low, and it failed its check on changes. For about 35 chalcogenide glasses and films at room temperature, it gave a median of about 0.75 of the measured value, and 0.6 to 1.15 for eight in ten. Most bulk selenides read about 0.7, as did Ge₂Sb₂Te₅, the best-measured film, while one laboratory's films and two Te-rich glasses mostly read high. It followed the changes among bulk Ge–Ga–Se glasses, but among like tellurides it did worse than assuming none. Other temperatures are unchecked, and many such glasses soften or crystallise below 600 K.", "at_300_k_w_per_m_k": 0.124, "along_x_y_and_z_at_300_k_w_per_m_k": [0.142, 0.125, 0.104], "by_temperature_w_per_m_k": {"100 K": 0.116, "150 K": 0.12, "200 K": 0.122, "250 K": 0.123, "300 K": 0.124, "400 K": 0.124, "500 K": 0.124, "600 K": 0.125}}, "run_times": ["r²SCAN+rVV10 relaxation, perturbation theory and Allen–Feldman sums in our DFT code (100 atoms): 2,750 s on 16 vCPUs (AMD EPYC)."]}